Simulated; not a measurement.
{"formula": "LiPrSn2", "space_group": "Cmcm", "property": "plasma frequency and Fermi velocity", "method": {"name": "r²SCAN", "program": "Our DFT code and BoltzTraP2 26.3.1", "known_error": "In our tests on 28 metals, its plasma frequencies missed the measured ones by 13% in the median and were mostly too high, most of all in the magnets Fe and FeSn, at 1.7 and 2.6 times the measured."}, "notes": ["BoltzTraP2 interpolated the bands from 9172 irreducible k-points. The sums over the Fermi surface are at 300 K, without spin–orbit coupling. The plasma frequency is Drude's, unscreened. All electrons are taken to have one mean free path λ, which isn't calculated. Correlations that make electrons heavier are left out.", "The remaining notes are on the crystal's structure and ground state.", "A real form can lie above another if it is made at high pressure or temperature. DFT can also misrank two forms, as r²SCAN puts rutile above anatase, and hcp Co above bcc.", "Pr is calculated as trivalent, with its 4f electrons held in the core, so their moment and levels are left out. Its PAW file is pslibrary's, regenerated with an added f projector that was set by agreement with VASP.", "The ground state's values with spin–orbit coupling are our DFT code's without it, plus the changes that VASP finds in r²SCAN, since our DFT code can't add it with our PAW files that hold 4f electrons in the core."], "caution": "The crystal's structure or ground state is in some doubt; see the notes after the results.", "structure": {"cell": {"a": 4.542, "b": 19.247, "c": 4.502}, "sites": [["Li", "4c", 0, 0.1748, 0.25], ["Pr", "4c", 0, 0.3937, 0.25], ["Sn", "4c", 0, 0.0439, 0.25], ["Sn", "4c", 0, 0.7499, 0.25]], "relaxed_in": "r²SCAN", "starting_structure": "a calculated one from the Materials Project"}, "values": {"plasma_frequency_eV": 3.27, "rms_fermi_velocity_1e5_m_per_s": 6.37, "resistivity_times_mean_free_path_1e-16_ohm_m2": 32.3, "lowest_plasma_frequency_eV": 1.9, "highest_plasma_frequency_eV": 3.84, "resistivity_times_mean_free_path_along_best_axis_1e-16_ohm_m2": 25.3, "resistivity_times_mean_free_path_along_worst_axis_1e-16_ohm_m2": 68.4}, "ground_state": {"method": "r²SCAN", "program": "our DFT code", "energy_above_hull_meV_per_atom": 19, "magnetic_order_without_4f_moments": "none"}, "notes_on_the_results": {"notes": ["The plasma frequency is 3.84 eV along a, 3.72 along c and 1.90 along b, with a root mean square of 3.27. On their own k-mesh, these sums have 0.25 states per eV and atom at the Fermi level.", "The resistivity times λ is 25.3 × 10⁻¹⁶ Ω m² along a, 25.7 along c and 68.4 along b, with a harmonic mean of 32.3.", "The remaining notes are on the crystal's structure and ground state.", "Another structure of this formula, one built by analogy with a form of LiPrGe₂, in space group Pnma, lies 8 meV per atom below the crystal."]}, "run_times": {"this_property": ["Our DFT code, r²SCAN single point with band energies (8 atoms, 280 k-points, bands at 79 k-points): 18 s on 4 vCPUs (AMD EPYC).", "Our DFT code, r²SCAN single point with band energies, 14 runs (8 atoms, 280 k-points): from 12 s (bands at 194 k-points) to 42 s (bands at 2,293 k-points) on 16 vCPUs (AMD EPYC), summing to 5.6 min.", "BoltzTraP2, band interpolation and Boltzmann transport, 4 runs (8 atoms): from 3 s (4 bands, 79 irreducible k-points) to 14 s (4 bands, 1,243 irreducible k-points) on 4 vCPUs (Intel Xeon), summing to 27 s.", "BoltzTraP2, band interpolation and Boltzmann transport, 2 runs (8 atoms): 1.8 min (4 bands, 3,326 irreducible k-points) and 7.0 min (5 bands, 9,172 irreducible k-points) on 32 vCPUs (AMD EPYC).", "Together these used 6.2 vCPU-hours."]}}